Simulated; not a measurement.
{"formula": "CsTlPb2Br6", "space_group": "R3", "property": "orbital make-up of the electronic states", "method": {"name": "r²SCAN+rVV10, with Löwdin's projections of the states", "program": "our DFT code", "known_error": "In our tests on 61 crystals, our DFT code and VASP agreed within 0.05 eV on a centre and 1 point on a share nine times in ten, but another choice of orbitals often changes a share by 10 to 60% of itself, and typically moves a centre by 0.1 eV, or by 0.3 for an early metal's d and 0.7 for a metal's p."}, "notes": ["Our DFT code projects the states on free atoms' orbitals, made orthogonal by Löwdin's method, and our own script averages over energy, so counts and shares are approximate.", "A shell's centre is the mean energy of the middle 80% of its filled states, over all its element's atoms, and its marks are the means around their 10% and 90% points. Its count includes its share of the bonds, so a formally empty shell has one too.", "Energies are from the valence-band top, and states are counted down to −17 eV. A shell may have gaps between its marks, so its centre is a mean and needn't be a level. Weight in a distant band can pull a mark far out, and the centre too.", "The shares of the highest filled and the lowest empty state are means over any states that are degenerate with them. Those within 0.3 eV can differ, since a flatter band nearby can outweigh that state.", "The rest of the states lies in shells that aren't named, such as most elements' outer s, or in no orbital, as between the atoms. Most metals' empty p shells aren't projected on, so their neighbours' counts and shares take in part of that weight.", "The empty d shell of Cs isn't projected on, so the other atoms' shares take in part of that weight.", "These states are calculated without spin–orbit coupling, which would split Br 4p, Cs 5p, Pb 6p and Tl 6p.", "The remaining notes are on the crystal's structure and ground state.", "Without spin–orbit coupling, the gap in r²SCAN+rVV10 of a halide of Tl or Pb is typically about 10% too narrow.", "With spin–orbit coupling a gap in r²SCAN+rVV10 is usually too narrow, so it needn't be nearer the real one than the gap without."], "values": {"filled_shells": {"Cs 5p": {"electrons_per_atom": 6.0, "centre_eV": -7.63, "lower_mark_eV": -7.7, "upper_mark_eV": -7.6}, "Tl 6s": {"electrons_per_atom": 2.0, "centre_eV": -4.1, "lower_mark_eV": -4.8, "upper_mark_eV": -1.1}, "Tl 6p": {"electrons_per_atom": 0.7, "centre_eV": null, "lower_mark_eV": null, "upper_mark_eV": -1.8}, "Pb 6s": {"electrons_per_atom": 2.0, "centre_eV": -6.91, "lower_mark_eV": -8.7, "upper_mark_eV": -1.1}, "Pb 6p": {"electrons_per_atom": 1.4, "centre_eV": null, "lower_mark_eV": null, "upper_mark_eV": -2.0}, "Br 4p": {"electrons_per_atom": 5.5, "centre_eV": -2.09, "lower_mark_eV": -3.7, "upper_mark_eV": -1.2}}, "shares_within_0.3_eV_of_the_valence_band_top_percent": {"Br 4p": 68, "Pb 6s": 26, "Pb 6p": 4, "the rest": 1}, "shares_within_0.3_eV_of_the_conduction_band_bottom_percent": {"Pb 6p": 77, "Br 4p": 7, "Tl 6p": 3, "the rest": 12}, "shares_of_the_highest_filled_state_percent": {"Br 4p": 69, "Pb 6s": 28, "Pb 6p": 2, "the rest": 1}, "shares_of_the_lowest_empty_state_percent": {"Pb 6p": 81, "Br 4p": 5, "Tl 6p": 2, "the rest": 12}}, "structure": {"cell": {"a": 8.263, "c": 19.63}, "sites": [["Cs", "3a", 0, 0, 0], ["Tl", "3a", 0, 0, 0.473], ["Pb", "3a", 0, 0, 0.2529], ["Pb", "3a", 0, 0, 0.7581], ["Br", "9b", 0.0112, 0.4043, 0.5113], ["Br", "9b", 0.0186, 0.5805, 0.0143]], "relaxed_in": "r²SCAN+rVV10", "starting_structure": "a calculated one from the Alexandria database"}, "ground_state": {"method": "r²SCAN+rVV10", "program": "our DFT code", "energy_above_hull_meV_per_atom": 51, "magnetic_order": "none"}, "notes_on_the_results": {"notes": ["Part of Tl 6p lies far down, among the s bands, which pull its lower mark down to −14.5 eV, and can pull its centre too, which comes out at −4.17 eV, so neither is given as a value.", "Part of Pb 6p lies far down, among the s bands, which pull its lower mark down to −14.4 eV, and can pull its centre too, which comes out at −4.49 eV, so neither is given as a value.", "The highest energy at which Cs 5p holds most of the states is −7.56 eV, with no empty range between that and the next filled states."]}, "run_times": {"this_property": ["Our DFT code, r²SCAN+rVV10 single point with density of states (10 atoms, 4×4×4 k-mesh, 9×9×9 k-mesh for the density of states): 57 s on 16 vCPUs (Intel Xeon)."]}}